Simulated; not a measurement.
{"material": "amorphous Ta₀.₉La₀.₁O₂.₄ on 4H-SiC", "family": "amorphous insulators on GaN and silicon carbide", "design": {"channel": "4H-SiC", "host": "Ta", "guest": "La", "share": 0.1, "nitrogen": 0}, "what": "one periodic stack of amorphous Ta₀.₉La₀.₁O₂.₄ and 4H-SiC(0001), with two interfaces", "formula": "La3Ta25C120H24O79Si120", "method": "Quenched from the melt with the learned potential PET-MAD, and partly relaxed in r²SCAN with the channel's inner planes held. The barriers use this stack's line-up, HSE06 edges for the channel, and dielectric-dependent PBE0 edges for the vibrating glass. The channel is two mirrored halves, whose backs are capped with hydrogen and face each other across a gap.", "check_against_measurements": {"summary": "Barriers for holes were compared with 18 photoemission values from three groups, mostly of simple oxides on GaN. A change of insulator within one group's values was 0.63 eV off, against 1.03 eV for predicting no change, but among the metal oxides alone it was hardly better than predicting no change. Barriers for electrons failed the same check (1.6 eV off, no better than no change), and oxynitrides, the interface's own dipole and the other properties are unchecked.", "properties": {"barrier for holes": {"bar": "missed, with an error in a change of 0.63 eV, where 0.5 was allowed and predicting no change gives 1.03", "least_change_taken_as_resolved": "0.65 eV"}}, "failed": {"barrier for electrons": "an error in a change of 1.63 eV, against a bar of 0.50 and 1.60 for predicting no change"}}, "known_limit": "Against 12 measured cases on GaN and SiC, ten of this method's conduction edges were within about 0.8 eV, as often high as low. MgO's was about 3 eV too low, and that of an oxide of Al and Ti 1.5 eV too high. So a change in the barrier for electrons between insulators was no better than predicting none.", "caveats": ["By our own rule, a cell is partly crystallised if its cations' strongest Bragg peak is over half a perfect crystal's. Glassy ones have 0.15 to 0.4 of it, and some lie between.", "The hybrid's gaps of these glasses can miss those of real films by about 2 eV either way. Silica's is 9.9 eV against a measured 8.9 (Afanas'ev and Stesmans, 2000), and MgO's barriers on GaN are 2.3 eV for holes and 0.1 for electrons, against a measured 1.2 and 2.8 (Supardan and colleagues, 2019)."], "quench_ps": 13.8, "partly_crystallised": false, "strongest_bragg_peak_of_the_cations": 0.388, "barriers_ev": {"electrons": 0.489, "holes": 1.946}, "r2scan_gap_at_one_k_point_ev": 2.343, "largest_force_left_ev_angstrom": 0.084, "structure_from_learned_potential": {"lattice_angstrom": [[9.228, 5.328, 0.0], [-9.228, 5.328, 0.0], [0.0, 0.0, 46.083]], "sites_fractional": [["Si", 0.9963, 0.4978, 0.5945], ["Si", 0.161, 0.8309, 0.5908], ["Si", 0.0002, 0.002, 0.5946], ["Si", 0.1661, 0.3387, 0.5957], ["Si", 0.3305, 0.6749, 0.5955], ["Si", 0.3358, 0.1716, 0.5959], ["Si", 0.4992, 0.4993, 0.5967], ["Si", 0.6699, 0.84, 0.596], ["Si", 0.5005, 0.0039, 0.5949], ["Si", 0.6639, 0.3362, 0.5957], ["Si", 0.8357, 0.6716, 0.5952], ["Si", 0.8357, 0.1684, 0.5946], ["C", 0.1629, 0.6645, 0.5799], ["C", 0.3326, 0.0021, 0.5812], ["C", 0.168, 0.1708, 0.5825], ["C", 0.3345, 0.506, 0.5831], ["C", 0.5014, 0.8372, 0.5819], ["C", 0.4992, 0.3356, 0.5808], ["C", 0.6657, 0.669, 0.5831], ["C", 0.8346, 0.0025, 0.5807], ["C", 0.6677, 0.1698, 0.5822], ["C", 0.8315, 0.5021, 0.5818], ["C", 0.9979, 0.8364, 0.5795], ["C", 0.9995, 0.334, 0.5805], ["Si", 0.1659, 0.6654, 0.5395], ["Si", 0.3338, 0.0011, 0.54], ["Si", 0.1671, 0.1676, 0.5407], ["Si", 0.3337, 0.5012, 0.541], ["Si", 0.5004, 0.8339, 0.5405], ["Si", 0.4998, 0.3339, 0.5403], ["Si", 0.6661, 0.6668, 0.541], ["Si", 0.8335, 0.0003, 0.5401], ["Si", 0.6668, 0.1673, 0.5406], ["Si", 0.8327, 0.5003, 0.5405], ["Si", 0.999, 0.8338, 0.5393], ["Si", 1.0, 0.3332, 0.54], ["C", 0.1667, 0.5, 0.5265], ["C", 0.3333, 0.8333, 0.5265], ["C", 0.1667, 1.0, 0.5265], ["C", 0.3333, 0.3333, 0.5265], ["C", 0.5, 0.6667, 0.5265], ["C", 0.5, 0.1667, 0.5265], ["C", 0.6667, 0.5, 0.5265], ["C", 0.8333, 0.8333, 0.5265], ["C", 0.6667, 1.0, 0.5265], ["C", 0.8333, 0.3333, 0.5265], ["C", 0.0, 0.6667, 0.5265], ["C", 0.0, 0.1667, 0.5265], ["Si", 0.1667, 0.5, 0.4854], ["Si", 0.3333, 0.8333, 0.4854], ["Si", 0.1667, 1.0, 0.4854], ["Si", 0.3333, 0.3333, 0.4854], ["Si", 0.5, 0.6667, 0.4854], ["Si", 0.5, 0.1667, 0.4854], ["Si", 0.6667, 0.5, 0.4854], ["Si", 0.8333, 0.8333, 0.4854], ["Si", 0.6667, 1.0, 0.4854], ["Si", 0.8333, 0.3333, 0.4854], ["Si", 0.0, 0.6667, 0.4854], ["Si", 0.0, 0.1667, 0.4854], ["C", 0.1667, 0.6667, 0.4717], ["C", 0.3333, 0.0, 0.4717], ["C", 0.1667, 0.1667, 0.4717], ["C", 0.3333, 0.5, 0.4717], ["C", 0.5, 0.8333, 0.4717], ["C", 0.5, 0.3333, 0.4717], ["C", 0.6667, 0.6667, 0.4717], ["C", 0.8333, 0.0, 0.4717], ["C", 0.6667, 0.1667, 0.4717], ["C", 0.8333, 0.5, 0.4717], ["C", 0.0, 0.8333, 0.4717], ["C", 0.0, 0.3333, 0.4717], ["Si", 0.1667, 0.6667, 0.4307], ["Si", 0.3333, 0.0, 0.4307], ["Si", 0.1667, 0.1667, 0.4307], ["Si", 0.3333, 0.5, 0.4307], ["Si", 0.5, 0.8333, 0.4307], ["Si", 0.5, 0.3333, 0.4307], ["Si", 0.6667, 0.6667, 0.4307], ["Si", 0.8333, 0.0, 0.4307], ["Si", 0.6667, 0.1667, 0.4307], ["Si", 0.8333, 0.5, 0.4307], ["Si", 0.0, 0.8333, 0.4307], ["Si", 0.0, 0.3333, 0.4307], ["C", 1.0, 0.5, 0.4172], ["C", 0.1667, 0.8333, 0.4172], ["C", 0.0, 0.0, 0.4172], ["C", 0.1667, 0.3333, 0.4172], ["C", 0.3333, 0.6667, 0.4172], ["C", 0.3333, 0.1667, 0.4172], ["C", 0.5, 0.5, 0.4172], ["C", 0.6667, 0.8333, 0.4172], ["C", 0.5, 1.0, 0.4172], ["C", 0.6667, 0.3333, 0.4172], ["C", 0.8333, 0.6667, 0.4172], ["C", 0.8333, 0.1667, 0.4172], ["Si", 1.0, 0.5, 0.3761], ["Si", 0.1667, 0.8333, 0.3761], ["Si", 0.0, 0.0, 0.3761], ["Si", 0.1667, 0.3333, 0.3761], ["Si", 0.3333, 0.6667, 0.3761], ["Si", 0.3333, 0.1667, 0.3761], ["Si", 0.5, 0.5, 0.3761], ["Si", 0.6667, 0.8333, 0.3761], ["Si", 0.5, 1.0, 0.3761], ["Si", 0.6667, 0.3333, 0.3761], ["Si", 0.8333, 0.6667, 0.3761], ["Si", 0.8333, 0.1667, 0.3761], ["C", 0.1667, 0.6667, 0.3624], ["C", 0.3333, 0.0, 0.3624], ["C", 0.1667, 0.1667, 0.3624], ["C", 0.3333, 0.5, 0.3624], ["C", 0.5, 0.8333, 0.3624], ["C", 0.5, 0.3333, 0.3624], ["C", 0.6667, 0.6667, 0.3624], ["C", 0.8333, 0.0, 0.3624], ["C", 0.6667, 0.1667, 0.3624], ["C", 0.8333, 0.5, 0.3624], ["C", 0.0, 0.8333, 0.3624], ["C", 0.0, 0.3333, 0.3624], ["H", 0.1667, 0.6667, 0.3392], ["H", 0.3333, 0.0, 0.3392], ["H", 0.1667, 0.1667, 0.3392], ["H", 0.3333, 0.5, 0.3392], ["H", 0.5, 0.8333, 0.3392], ["H", 0.5, 0.3333, 0.3392], ["H", 0.6667, 0.6667, 0.3392], ["H", 0.8333, 0.0, 0.3392], ["H", 0.6667, 0.1667, 0.3392], ["H", 0.8333, 0.5, 0.3392], ["H", 0.0, 0.8333, 0.3392], ["H", 0.0, 0.3333, 0.3392], ["Si", 0.0019, 0.5067, 0.9987], ["Si", 0.1679, 0.836, 0.0012], ["Si", 0.0007, 0.002, 0.0003], ["Si", 0.167, 0.3347, 0.0008], ["Si", 0.3324, 0.6663, 0.002], ["Si", 0.3328, 0.1713, 0.0002], ["Si", 0.5002, 0.5, 0.001], ["Si", 0.6634, 0.8335, 0.0007], ["Si", 0.5, 0.0011, 0.9995], ["Si", 0.6661, 0.3352, 0.9995], ["Si", 0.8285, 0.6641, 0.9989], ["Si", 0.8361, 0.1652, 0.9983], ["C", 0.1666, 0.6682, 0.0142], ["C", 0.3351, 0.004, 0.0133], ["C", 0.1657, 0.1679, 0.0144], ["C", 0.3337, 0.5002, 0.0143], ["C", 0.4985, 0.8352, 0.0144], ["C", 0.5007, 0.3344, 0.0143], ["C", 0.6658, 0.6677, 0.0136], ["C", 0.8324, 0.9992, 0.0135], ["C", 0.6684, 0.1676, 0.0118], ["C", 0.8337, 0.5012, 0.0131], ["C", 0.9973, 0.8322, 0.0127], ["C", 0.9995, 0.3365, 0.0122], ["Si", 0.1663, 0.6666, 0.055], ["Si", 0.334, 0.0009, 0.0545], ["Si", 0.1665, 0.1669, 0.0549], ["Si", 0.3335, 0.4998, 0.0551], ["Si", 0.4998, 0.834, 0.055], ["Si", 0.5002, 0.3335, 0.0548], ["Si", 0.6668, 0.6669, 0.0547], ["Si", 0.8332, 0.0, 0.0545], ["Si", 0.6671, 0.1668, 0.0539], ["Si", 0.8336, 0.5003, 0.0542], ["Si", 0.9989, 0.8328, 0.0543], ["Si", 0.9995, 0.3339, 0.054], ["C", 0.1667, 0.5, 0.0682], ["C", 0.3333, 0.8333, 0.0682], ["C", 0.1667, 1.0, 0.0682], ["C", 0.3333, 0.3333, 0.0682], ["C", 0.5, 0.6667, 0.0682], ["C", 0.5, 0.1667, 0.0682], ["C", 0.6667, 0.5, 0.0682], ["C", 0.8333, 0.8333, 0.0682], ["C", 0.6667, 1.0, 0.0682], ["C", 0.8333, 0.3333, 0.0682], ["C", 0.0, 0.6667, 0.0682], ["C", 0.0, 0.1667, 0.0682], ["Si", 0.1667, 0.5, 0.1093], ["Si", 0.3333, 0.8333, 0.1093], ["Si", 0.1667, 1.0, 0.1093], ["Si", 0.3333, 0.3333, 0.1093], ["Si", 0.5, 0.6667, 0.1093], ["Si", 0.5, 0.1667, 0.1093], ["Si", 0.6667, 0.5, 0.1093], ["Si", 0.8333, 0.8333, 0.1093], ["Si", 0.6667, 1.0, 0.1093], ["Si", 0.8333, 0.3333, 0.1093], ["Si", 0.0, 0.6667, 0.1093], ["Si", 0.0, 0.1667, 0.1093], ["C", 0.1667, 0.6667, 0.123], ["C", 0.3333, 0.0, 0.123], ["C", 0.1667, 0.1667, 0.123], ["C", 0.3333, 0.5, 0.123], ["C", 0.5, 0.8333, 0.123], ["C", 0.5, 0.3333, 0.123], ["C", 0.6667, 0.6667, 0.123], ["C", 0.8333, 0.0, 0.123], ["C", 0.6667, 0.1667, 0.123], ["C", 0.8333, 0.5, 0.123], ["C", 0.0, 0.8333, 0.123], ["C", 0.0, 0.3333, 0.123], ["Si", 0.1667, 0.6667, 0.1639], ["Si", 0.3333, 0.0, 0.1639], ["Si", 0.1667, 0.1667, 0.1639], ["Si", 0.3333, 0.5, 0.1639], ["Si", 0.5, 0.8333, 0.1639], ["Si", 0.5, 0.3333, 0.1639], ["Si", 0.6667, 0.6667, 0.1639], ["Si", 0.8333, 0.0, 0.1639], ["Si", 0.6667, 0.1667, 0.1639], ["Si", 0.8333, 0.5, 0.1639], ["Si", 0.0, 0.8333, 0.1639], ["Si", 0.0, 0.3333, 0.1639], ["C", 1.0, 0.5, 0.1775], ["C", 0.1667, 0.8333, 0.1775], ["C", 0.0, 0.0, 0.1775], ["C", 0.1667, 0.3333, 0.1775], ["C", 0.3333, 0.6667, 0.1775], ["C", 0.3333, 0.1667, 0.1775], ["C", 0.5, 0.5, 0.1775], ["C", 0.6667, 0.8333, 0.1775], ["C", 0.5, 1.0, 0.1775], ["C", 0.6667, 0.3333, 0.1775], ["C", 0.8333, 0.6667, 0.1775], ["C", 0.8333, 0.1667, 0.1775], ["Si", 1.0, 0.5, 0.2185], ["Si", 0.1667, 0.8333, 0.2185], ["Si", 0.0, 0.0, 0.2185], ["Si", 0.1667, 0.3333, 0.2185], ["Si", 0.3333, 0.6667, 0.2185], ["Si", 0.3333, 0.1667, 0.2185], ["Si", 0.5, 0.5, 0.2185], ["Si", 0.6667, 0.8333, 0.2185], ["Si", 0.5, 1.0, 0.2185], ["Si", 0.6667, 0.3333, 0.2185], ["Si", 0.8333, 0.6667, 0.2185], ["Si", 0.8333, 0.1667, 0.2185], ["C", 0.1667, 0.6667, 0.2322], ["C", 0.3333, 0.0, 0.2322], ["C", 0.1667, 0.1667, 0.2322], ["C", 0.3333, 0.5, 0.2322], ["C", 0.5, 0.8333, 0.2322], ["C", 0.5, 0.3333, 0.2322], ["C", 0.6667, 0.6667, 0.2322], ["C", 0.8333, 0.0, 0.2322], ["C", 0.6667, 0.1667, 0.2322], ["C", 0.8333, 0.5, 0.2322], ["C", 0.0, 0.8333, 0.2322], ["C", 0.0, 0.3333, 0.2322], ["H", 0.1667, 0.6667, 0.2555], ["H", 0.3333, 0.0, 0.2555], ["H", 0.1667, 0.1667, 0.2555], ["H", 0.3333, 0.5, 0.2555], ["H", 0.5, 0.8333, 0.2555], ["H", 0.5, 0.3333, 0.2555], ["H", 0.6667, 0.6667, 0.2555], ["H", 0.8333, 0.0, 0.2555], ["H", 0.6667, 0.1667, 0.2555], ["H", 0.8333, 0.5, 0.2555], ["H", 0.0, 0.8333, 0.2555], ["H", 0.0, 0.3333, 0.2555], ["O", 0.1935, 0.2038, 0.8118], ["O", 0.5515, 0.8147, 0.9068], ["O", 0.9805, 0.1815, 0.6762], ["Ta", 0.8269, 0.4845, 0.696], ["O", 0.2555, 0.8423, 0.8473], ["O", 0.86, 0.6952, 0.6302], ["O", 0.3538, 0.1861, 0.6315], ["O", 0.1719, 0.8377, 0.9661], ["O", 0.8819, 0.8857, 0.679], ["O", 0.0946, 0.5868, 0.8971], ["O", 0.3843, 0.1845, 0.8437], ["Ta", 0.0239, 0.3612, 0.6578], ["O", 0.9895, 0.4779, 0.6296], ["O", 0.6706, 0.4904, 0.6795], ["Ta", 0.7845, 0.1828, 0.8368], ["O", 0.8576, 0.5582, 0.7876], ["La", 0.3029, 0.0482, 0.9228], ["Ta", 0.0022, 0.7025, 0.807], ["O", 0.487, 0.0013, 0.631], ["O", 0.9614, 0.5683, 0.7279], ["O", 0.833, 0.3272, 0.68], ["O", 0.6533, 0.6186, 0.9087], ["Ta", 0.9661, 0.2055, 0.7592], ["O", 0.9391, 0.8407, 0.8138], ["O", 0.3648, 0.4751, 0.7537], ["Ta", 0.5017, 0.3316, 0.6576], ["O", 0.6848, 0.0192, 0.685], ["O", 0.0228, 0.4131, 0.8556], ["O", 0.8192, 0.4826, 0.9128], ["Ta", 0.4816, 0.8196, 0.9429], ["O", 0.0179, 0.539, 0.9631], ["O", 0.1118, 0.2038, 0.7356], ["Ta", 0.4171, 0.0283, 0.8464], ["O", 0.851, 0.1521, 0.9633], ["O", 0.33, 0.1833, 0.9652], ["Ta", 0.0023, 0.8357, 0.6571], ["O", 0.0494, 0.8073, 0.9164], ["O", 0.665, 0.7486, 0.8583], ["Ta", 0.5111, 0.6438, 0.8817], ["O", 0.3995, 0.2279, 0.7499], ["La", 0.8827, 0.7913, 0.8793], ["O", 0.6958, 0.3436, 0.725], ["O", 0.0746, 0.0039, 0.8592], ["O", 0.8743, 0.9739, 0.9108], ["O", 0.7508, 0.2849, 0.8672], ["O", 0.1465, 0.8181, 0.6263], ["Ta", 0.0214, 0.0428, 0.824], ["O", 0.36, 0.5251, 0.916], ["O", 0.3806, 0.3352, 0.6915], ["O", 0.6905, 0.8704, 0.6312], ["O", 0.3449, 0.6522, 0.8632], ["O", 0.3361, 0.4976, 0.8105], ["Ta", 0.1114, 0.6949, 0.9342], ["O", 0.4992, 0.4933, 0.9651], ["O", 0.0067, 0.0148, 0.965], ["Ta", 0.9171, 0.397, 0.8912], ["O", 0.387, 0.773, 0.7789], ["O", 0.5437, 0.4114, 0.8059], ["O", 0.4813, 0.337, 0.9209], ["O", 0.1738, 0.1973, 0.9189], ["Ta", 0.158, 0.674, 0.7128], ["Ta", 0.6734, 0.4907, 0.936], ["Ta", 0.3178, 0.3131, 0.7305], ["O", 0.4983, 0.9887, 0.9629], ["O", 0.4461, 0.0534, 0.8855], ["O", 0.7984, 0.25, 0.8003], ["O", 0.2321, 0.8526, 0.7325], ["O", 0.1994, 0.9407, 0.6705], ["O", 0.6624, 0.3479, 0.9644], ["Ta", 0.8208, 0.0092, 0.6604], ["O", 0.1775, 0.3391, 0.9653], ["La", 0.642, 0.3154, 0.7752], ["O", 0.4964, 0.4767, 0.6321], ["Ta", 0.3541, 0.9226, 0.7676], ["O", 0.1239, 0.5052, 0.6844], ["O", 0.8498, 0.1675, 0.6304], ["Ta", 0.1669, 0.6273, 0.8521], ["O", 0.9474, 0.2735, 0.9128], ["O", 0.9197, 0.0626, 0.7861], ["O", 0.8153, 0.1817, 0.7359], ["O", 0.3185, 0.7088, 0.63], ["Ta", 0.9728, 0.1206, 0.9348], ["Ta", 0.3848, 0.3547, 0.8277], ["O", 0.1571, 0.3504, 0.631], ["O", 0.9863, 0.6728, 0.6795], ["Ta", 0.6428, 0.1494, 0.708], ["O", 0.8987, 0.0996, 0.8437], ["O", 0.4362, 0.4547, 0.8632], ["O", 0.4438, 0.0622, 0.7975], ["O", 0.5979, 0.0287, 0.8387], ["O", 0.9951, 0.9908, 0.6303], ["O", 0.3306, 0.788, 0.686], ["O", 0.6387, 0.8278, 0.9653], ["O", 0.9825, 0.6496, 0.8482], ["O", 0.8032, 0.6421, 0.9634], ["O", 0.1499, 0.6108, 0.8108], ["Ta", 0.3189, 0.8671, 0.6518], ["Ta", 0.2692, 0.5575, 0.7791], ["O", 0.519, 0.0472, 0.7391], ["O", 0.1673, 0.8453, 0.7859], ["O", 0.6477, 0.3345, 0.6308], ["O", 0.3363, 0.6658, 0.9661], ["O", 0.3073, 0.8103, 0.9233], ["Ta", 0.331, 0.3689, 0.9372], ["O", 0.078, 0.3872, 0.7761], ["O", 0.5255, 0.1783, 0.6816], ["O", 0.2254, 0.5974, 0.7392]]}, "structure_after_r2scan": {"lattice_angstrom": [[9.228, 5.328, 0.0], [-9.228, 5.328, 0.0], [0.0, 0.0, 46.083]], "sites_fractional": [["Si", 0.9962, 0.4954, 0.5942], ["Si", 0.1614, 0.8291, 0.5906], ["Si", 0.0, 0.9996, 0.5944], ["Si", 0.1663, 0.3365, 0.5953], ["Si", 0.3305, 0.6724, 0.5951], ["Si", 0.3353, 0.1688, 0.5953], ["Si", 0.4993, 0.4973, 0.5963], ["Si", 0.6694, 0.8375, 0.5955], ["Si", 0.5, 0.0011, 0.5946], ["Si", 0.6645, 0.334, 0.5952], ["Si", 0.836, 0.669, 0.595], ["Si", 0.8357, 0.1661, 0.5943], ["C", 0.1627, 0.6626, 0.5798], ["C", 0.3324, 0.0001, 0.581], ["C", 0.1676, 0.1686, 0.5824], ["C", 0.3346, 0.504, 0.583], ["C", 0.5013, 0.835, 0.5816], ["C", 0.4993, 0.3336, 0.5805], ["C", 0.6659, 0.667, 0.5829], ["C", 0.8347, 0.0005, 0.5806], ["C", 0.6676, 0.1676, 0.5821], ["C", 0.8318, 0.5001, 0.5816], ["C", 0.9983, 0.8346, 0.5795], ["C", 0.9997, 0.3321, 0.5803], ["Si", 0.1657, 0.665, 0.5395], ["Si", 0.3336, 0.0007, 0.5399], ["Si", 0.1668, 0.1671, 0.5406], ["Si", 0.3338, 0.501, 0.5409], ["Si", 0.5004, 0.8335, 0.5404], ["Si", 0.4998, 0.3335, 0.5401], ["Si", 0.6662, 0.6664, 0.5409], ["Si", 0.8336, 0.0, 0.54], ["Si", 0.6669, 0.1668, 0.5405], ["Si", 0.8328, 0.4999, 0.5404], ["Si", 0.9991, 0.8335, 0.5393], ["Si", 0.9999, 0.3329, 0.5399], ["C", 0.1667, 0.5, 0.5265], ["C", 0.3333, 0.8333, 0.5265], ["C", 0.1667, 1.0, 0.5265], ["C", 0.3333, 0.3333, 0.5265], ["C", 0.5, 0.6667, 0.5265], ["C", 0.5, 0.1667, 0.5265], ["C", 0.6667, 0.5, 0.5265], ["C", 0.8333, 0.8333, 0.5265], ["C", 0.6667, 1.0, 0.5265], ["C", 0.8333, 0.3333, 0.5265], ["C", 0.0, 0.6667, 0.5265], ["C", 0.0, 0.1667, 0.5265], ["Si", 0.1667, 0.5, 0.4854], ["Si", 0.3333, 0.8333, 0.4854], ["Si", 0.1667, 1.0, 0.4854], ["Si", 0.3333, 0.3333, 0.4854], ["Si", 0.5, 0.6667, 0.4854], ["Si", 0.5, 0.1667, 0.4854], ["Si", 0.6667, 0.5, 0.4854], ["Si", 0.8333, 0.8333, 0.4854], ["Si", 0.6667, 1.0, 0.4854], ["Si", 0.8333, 0.3333, 0.4854], ["Si", 0.0, 0.6667, 0.4854], ["Si", 0.0, 0.1667, 0.4854], ["C", 0.1667, 0.6667, 0.4717], ["C", 0.3333, 0.0, 0.4717], ["C", 0.1667, 0.1667, 0.4717], ["C", 0.3333, 0.5, 0.4717], ["C", 0.5, 0.8333, 0.4717], ["C", 0.5, 0.3333, 0.4717], ["C", 0.6667, 0.6667, 0.4717], ["C", 0.8333, 0.0, 0.4717], ["C", 0.6667, 0.1667, 0.4717], ["C", 0.8333, 0.5, 0.4717], ["C", 0.0, 0.8333, 0.4717], ["C", 0.0, 0.3333, 0.4717], ["Si", 0.1667, 0.6667, 0.4307], ["Si", 0.3333, 0.0, 0.4307], ["Si", 0.1667, 0.1667, 0.4307], ["Si", 0.3333, 0.5, 0.4307], ["Si", 0.5, 0.8333, 0.4307], ["Si", 0.5, 0.3333, 0.4307], ["Si", 0.6667, 0.6667, 0.4307], ["Si", 0.8333, 0.0, 0.4307], ["Si", 0.6667, 0.1667, 0.4307], ["Si", 0.8333, 0.5, 0.4307], ["Si", 0.0, 0.8333, 0.4307], ["Si", 0.0, 0.3333, 0.4307], ["C", 1.0, 0.5, 0.4172], ["C", 0.1667, 0.8333, 0.4172], ["C", 0.0, 0.0, 0.4172], ["C", 0.1667, 0.3333, 0.4172], ["C", 0.3333, 0.6667, 0.4172], ["C", 0.3333, 0.1667, 0.4172], ["C", 0.5, 0.5, 0.4172], ["C", 0.6667, 0.8333, 0.4172], ["C", 0.5, 1.0, 0.4172], ["C", 0.6667, 0.3333, 0.4172], ["C", 0.8333, 0.6667, 0.4172], ["C", 0.8333, 0.1667, 0.4172], ["Si", 1.0, 0.5, 0.3761], ["Si", 0.1667, 0.8333, 0.3761], ["Si", 0.0, 0.0, 0.3761], ["Si", 0.1667, 0.3333, 0.3761], ["Si", 0.3333, 0.6667, 0.3761], ["Si", 0.3333, 0.1667, 0.3761], ["Si", 0.5, 0.5, 0.3761], ["Si", 0.6667, 0.8333, 0.3761], ["Si", 0.5, 1.0, 0.3761], ["Si", 0.6667, 0.3333, 0.3761], ["Si", 0.8333, 0.6667, 0.3761], ["Si", 0.8333, 0.1667, 0.3761], ["C", 0.1667, 0.6667, 0.3624], ["C", 0.3333, 0.0, 0.3624], ["C", 0.1667, 0.1667, 0.3624], ["C", 0.3333, 0.5, 0.3624], ["C", 0.5, 0.8333, 0.3624], ["C", 0.5, 0.3333, 0.3624], ["C", 0.6667, 0.6667, 0.3624], ["C", 0.8333, 0.0, 0.3624], ["C", 0.6667, 0.1667, 0.3624], ["C", 0.8333, 0.5, 0.3624], ["C", 0.0, 0.8333, 0.3624], ["C", 0.0, 0.3333, 0.3624], ["H", 0.1667, 0.6667, 0.3392], ["H", 0.3333, 0.0, 0.3392], ["H", 0.1667, 0.1667, 0.3392], ["H", 0.3333, 0.5, 0.3392], ["H", 0.5, 0.8333, 0.3392], ["H", 0.5, 0.3333, 0.3392], ["H", 0.6667, 0.6667, 0.3392], ["H", 0.8333, 0.0, 0.3392], ["H", 0.6667, 0.1667, 0.3392], ["H", 0.8333, 0.5, 0.3392], ["H", 0.0, 0.8333, 0.3392], ["H", 0.0, 0.3333, 0.3392], ["Si", 0.0027, 0.5043, 0.9987], ["Si", 0.1669, 0.8327, 0.0007], ["Si", 0.0005, 0.9992, 0.0005], ["Si", 0.1668, 0.3319, 0.0007], ["Si", 0.3336, 0.6636, 0.0019], ["Si", 0.3326, 0.1686, 0.0006], ["Si", 0.5007, 0.4978, 0.001], ["Si", 0.6645, 0.8323, 0.0006], ["Si", 0.4993, 0.9988, 0.9992], ["Si", 0.667, 0.3328, 0.9997], ["Si", 0.829, 0.6626, 0.9993], ["Si", 0.8363, 0.163, 0.9983], ["C", 0.1679, 0.6665, 0.014], ["C", 0.3342, 0.001, 0.013], ["C", 0.1655, 0.1658, 0.0145], ["C", 0.3338, 0.4975, 0.0141], ["C", 0.4989, 0.8336, 0.0142], ["C", 0.5012, 0.3325, 0.0143], ["C", 0.6657, 0.6662, 0.0135], ["C", 0.8327, 0.9975, 0.0137], ["C", 0.6682, 0.165, 0.0117], ["C", 0.8345, 0.4995, 0.0131], ["C", 0.9978, 0.8303, 0.0128], ["C", 0.9998, 0.3345, 0.0121], ["Si", 0.1665, 0.6664, 0.0548], ["Si", 0.3338, 0.0003, 0.0544], ["Si", 0.1664, 0.1665, 0.0549], ["Si", 0.3334, 0.4992, 0.055], ["Si", 0.4998, 0.8338, 0.0549], ["Si", 0.5002, 0.3332, 0.0548], ["Si", 0.6666, 0.6666, 0.0546], ["Si", 0.8331, 0.9996, 0.0545], ["Si", 0.667, 0.1662, 0.0538], ["Si", 0.8337, 0.5, 0.0542], ["Si", 0.999, 0.8324, 0.0543], ["Si", 0.9995, 0.3336, 0.054], ["C", 0.1667, 0.5, 0.0682], ["C", 0.3333, 0.8333, 0.0682], ["C", 0.1667, 1.0, 0.0682], ["C", 0.3333, 0.3333, 0.0682], ["C", 0.5, 0.6667, 0.0682], ["C", 0.5, 0.1667, 0.0682], ["C", 0.6667, 0.5, 0.0682], ["C", 0.8333, 0.8333, 0.0682], ["C", 0.6667, 1.0, 0.0682], ["C", 0.8333, 0.3333, 0.0682], ["C", 0.0, 0.6667, 0.0682], ["C", 0.0, 0.1667, 0.0682], ["Si", 0.1667, 0.5, 0.1093], ["Si", 0.3333, 0.8333, 0.1093], ["Si", 0.1667, 1.0, 0.1093], ["Si", 0.3333, 0.3333, 0.1093], ["Si", 0.5, 0.6667, 0.1093], ["Si", 0.5, 0.1667, 0.1093], ["Si", 0.6667, 0.5, 0.1093], ["Si", 0.8333, 0.8333, 0.1093], ["Si", 0.6667, 1.0, 0.1093], ["Si", 0.8333, 0.3333, 0.1093], ["Si", 0.0, 0.6667, 0.1093], ["Si", 0.0, 0.1667, 0.1093], ["C", 0.1667, 0.6667, 0.123], ["C", 0.3333, 0.0, 0.123], ["C", 0.1667, 0.1667, 0.123], ["C", 0.3333, 0.5, 0.123], ["C", 0.5, 0.8333, 0.123], ["C", 0.5, 0.3333, 0.123], ["C", 0.6667, 0.6667, 0.123], ["C", 0.8333, 0.0, 0.123], ["C", 0.6667, 0.1667, 0.123], ["C", 0.8333, 0.5, 0.123], ["C", 0.0, 0.8333, 0.123], ["C", 0.0, 0.3333, 0.123], ["Si", 0.1667, 0.6667, 0.1639], ["Si", 0.3333, 0.0, 0.1639], ["Si", 0.1667, 0.1667, 0.1639], ["Si", 0.3333, 0.5, 0.1639], ["Si", 0.5, 0.8333, 0.1639], ["Si", 0.5, 0.3333, 0.1639], ["Si", 0.6667, 0.6667, 0.1639], ["Si", 0.8333, 0.0, 0.1639], ["Si", 0.6667, 0.1667, 0.1639], ["Si", 0.8333, 0.5, 0.1639], ["Si", 0.0, 0.8333, 0.1639], ["Si", 0.0, 0.3333, 0.1639], ["C", 1.0, 0.5, 0.1775], ["C", 0.1667, 0.8333, 0.1775], ["C", 0.0, 0.0, 0.1775], ["C", 0.1667, 0.3333, 0.1775], ["C", 0.3333, 0.6667, 0.1775], ["C", 0.3333, 0.1667, 0.1775], ["C", 0.5, 0.5, 0.1775], ["C", 0.6667, 0.8333, 0.1775], ["C", 0.5, 1.0, 0.1775], ["C", 0.6667, 0.3333, 0.1775], ["C", 0.8333, 0.6667, 0.1775], ["C", 0.8333, 0.1667, 0.1775], ["Si", 1.0, 0.5, 0.2185], ["Si", 0.1667, 0.8333, 0.2185], ["Si", 0.0, 0.0, 0.2185], ["Si", 0.1667, 0.3333, 0.2185], ["Si", 0.3333, 0.6667, 0.2185], ["Si", 0.3333, 0.1667, 0.2185], ["Si", 0.5, 0.5, 0.2185], ["Si", 0.6667, 0.8333, 0.2185], ["Si", 0.5, 1.0, 0.2185], ["Si", 0.6667, 0.3333, 0.2185], ["Si", 0.8333, 0.6667, 0.2185], ["Si", 0.8333, 0.1667, 0.2185], ["C", 0.1667, 0.6667, 0.2322], ["C", 0.3333, 0.0, 0.2322], ["C", 0.1667, 0.1667, 0.2322], ["C", 0.3333, 0.5, 0.2322], ["C", 0.5, 0.8333, 0.2322], ["C", 0.5, 0.3333, 0.2322], ["C", 0.6667, 0.6667, 0.2322], ["C", 0.8333, 0.0, 0.2322], ["C", 0.6667, 0.1667, 0.2322], ["C", 0.8333, 0.5, 0.2322], ["C", 0.0, 0.8333, 0.2322], ["C", 0.0, 0.3333, 0.2322], ["H", 0.1667, 0.6667, 0.2555], ["H", 0.3333, 0.0, 0.2555], ["H", 0.1667, 0.1667, 0.2555], ["H", 0.3333, 0.5, 0.2555], ["H", 0.5, 0.8333, 0.2555], ["H", 0.5, 0.3333, 0.2555], ["H", 0.6667, 0.6667, 0.2555], ["H", 0.8333, 0.0, 0.2555], ["H", 0.6667, 0.1667, 0.2555], ["H", 0.8333, 0.5, 0.2555], ["H", 0.0, 0.8333, 0.2555], ["H", 0.0, 0.3333, 0.2555], ["O", 0.2023, 0.1859, 0.8096], ["O", 0.5388, 0.7944, 0.9067], ["O", 0.9817, 0.1742, 0.6754], ["Ta", 0.8263, 0.4753, 0.6946], ["O", 0.2749, 0.83, 0.8464], ["O", 0.86, 0.6896, 0.6299], ["O", 0.3526, 0.1805, 0.631], ["O", 0.1675, 0.8309, 0.9653], ["O", 0.8788, 0.8765, 0.679], ["O", 0.0949, 0.583, 0.8953], ["O", 0.3992, 0.1744, 0.8419], ["Ta", 0.0219, 0.3532, 0.6569], ["O", 0.9885, 0.4733, 0.6294], ["O", 0.6702, 0.4831, 0.6791], ["Ta", 0.8151, 0.2047, 0.8383], ["O", 0.8593, 0.5446, 0.7861], ["La", 0.3086, 0.0372, 0.9247], ["Ta", 0.0022, 0.6922, 0.8052], ["O", 0.4863, 0.9965, 0.6306], ["O", 0.9576, 0.5641, 0.7269], ["O", 0.8289, 0.3157, 0.6785], ["O", 0.6523, 0.6087, 0.9083], ["Ta", 0.9719, 0.1921, 0.7559], ["O", 0.9364, 0.8281, 0.8098], ["O", 0.3682, 0.4689, 0.7517], ["Ta", 0.5017, 0.3274, 0.6563], ["O", 0.6845, 0.0097, 0.684], ["O", 0.0051, 0.3963, 0.855], ["O", 0.8339, 0.4932, 0.9156], ["Ta", 0.4816, 0.8137, 0.943], ["O", 0.0202, 0.5337, 0.9631], ["O", 0.1165, 0.1881, 0.7325], ["Ta", 0.4349, 0.022, 0.8472], ["O", 0.8505, 0.1484, 0.9633], ["O", 0.3305, 0.1795, 0.9655], ["Ta", 0.0015, 0.8293, 0.657], ["O", 0.0536, 0.809, 0.9152], ["O", 0.6609, 0.7387, 0.8583], ["Ta", 0.5059, 0.6252, 0.881], ["O", 0.4042, 0.22, 0.7484], ["La", 0.8813, 0.7908, 0.8792], ["O", 0.6964, 0.3326, 0.7237], ["O", 0.0714, 0.9867, 0.8561], ["O", 0.8719, 0.9718, 0.9109], ["O", 0.7483, 0.2805, 0.871], ["O", 0.1476, 0.8163, 0.6262], ["Ta", 0.0236, 0.0305, 0.8206], ["O", 0.3558, 0.5036, 0.9146], ["O", 0.3819, 0.328, 0.6901], ["O", 0.6888, 0.865, 0.6308], ["O", 0.3372, 0.6239, 0.8623], ["O", 0.3337, 0.4774, 0.8093], ["Ta", 0.1029, 0.6859, 0.9332], ["O", 0.5011, 0.4894, 0.9648], ["O", 0.0044, 0.0075, 0.9651], ["Ta", 0.914, 0.3924, 0.8932], ["O", 0.3917, 0.7567, 0.7779], ["O", 0.5474, 0.4018, 0.8034], ["O", 0.4852, 0.3283, 0.9215], ["O", 0.1732, 0.1833, 0.9191], ["Ta", 0.1546, 0.6667, 0.7124], ["Ta", 0.6735, 0.4882, 0.9371], ["Ta", 0.3218, 0.3042, 0.7289], ["O", 0.4934, 0.9846, 0.9624], ["O", 0.4464, 0.0403, 0.8865], ["O", 0.8104, 0.2575, 0.8017], ["O", 0.2319, 0.8437, 0.7325], ["O", 0.1968, 0.9333, 0.6708], ["O", 0.6649, 0.3432, 0.9644], ["Ta", 0.8223, 0.0011, 0.6595], ["O", 0.1766, 0.3322, 0.965], ["La", 0.6458, 0.2991, 0.7739], ["O", 0.4957, 0.4727, 0.6318], ["Ta", 0.3602, 0.9082, 0.7669], ["O", 0.1176, 0.4948, 0.6844], ["O", 0.8511, 0.1634, 0.6301], ["Ta", 0.1683, 0.62, 0.8508], ["O", 0.9557, 0.2722, 0.9135], ["O", 0.9238, 0.0505, 0.783], ["O", 0.8176, 0.1732, 0.7347], ["O", 0.3191, 0.7046, 0.6297], ["Ta", 0.9738, 0.1167, 0.9353], ["Ta", 0.3911, 0.3413, 0.8259], ["O", 0.1585, 0.3469, 0.6307], ["O", 0.9863, 0.6637, 0.6783], ["Ta", 0.6412, 0.1391, 0.7063], ["O", 0.9095, 0.0979, 0.8403], ["O", 0.4455, 0.4417, 0.8615], ["O", 0.4557, 0.0486, 0.7958], ["O", 0.622, 0.0464, 0.8403], ["O", 0.9932, 0.9854, 0.6304], ["O", 0.3259, 0.779, 0.6855], ["O", 0.6418, 0.8282, 0.965], ["O", 0.9901, 0.6504, 0.8465], ["O", 0.804, 0.6411, 0.9637], ["O", 0.1485, 0.5935, 0.81], ["Ta", 0.3192, 0.8618, 0.6513], ["Ta", 0.2709, 0.5423, 0.7777], ["O", 0.52, 0.0325, 0.7376], ["O", 0.1751, 0.8339, 0.786], ["O", 0.6489, 0.3309, 0.6304], ["O", 0.3422, 0.6589, 0.9661], ["O", 0.3005, 0.7956, 0.924], ["Ta", 0.3301, 0.3543, 0.9374], ["O", 0.0809, 0.3698, 0.7744], ["O", 0.5229, 0.1673, 0.6805], ["O", 0.2181, 0.5854, 0.7388]]}, "definitions": "The barrier for holes is the channel's valence edge less the insulator's, and that for electrons is the insulator's conduction edge less the channel's. By our own rule, the glass's valence edge passes over one filled level for every 20 anions, which in oxides usually puts it 0.2 to 0.7 eV under the highest, and with nitrogen can put it further. Its conduction edge passes over up to as many empty levels that are spread over fewer than ten atoms.", "run_times": ["r²SCAN and HSE06 on the channel's crystal (8 atoms): 8 s on 16 vCPUs (Intel Xeon).", "melt, quench and vibrations of the glass with PET-MAD, 6 runs (102 atoms): 1,970 to 2,643 s each on 4 vCPUs (AMD EPYC).", "r²SCAN relaxation of the glass in the DFT code, 6 runs (102 atoms): 142 to 890 s each on 16 vCPUs (AMD EPYC, Intel Xeon).", "levels of the glass in the DFT code, once with HSE06 and twice with dielectric-dependent PBE0, 6 runs (102 atoms): 246 to 553 s each on 16 vCPUs (AMD EPYC).", "melt and quench of the insulator on the channel with PET-MAD, 10 runs (275 atoms): 1,286 to 1,705 s each on 16 vCPUs (AMD EPYC).", "r²SCAN relaxation of the stack in the DFT code, 10 runs (371 atoms): 244 to 424 s each on 16 vCPUs (AMD EPYC, Intel Xeon)."]}